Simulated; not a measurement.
{"property": "local vibrational modes of a defect", "host": "germanium", "formula": "Ge", "defect": "C on a site of Ge paired with Ga on a site of Ge", "symbol": "C_Ge–Ga_Ge", "charge": "-1", "space_group_of_the_host": "Fd-3m", "series": ["Local modes of C on a site of Ge paired with another defect, in germanium", "Local modes of C_Ge–Ga_Ge in germanium, by charge", "Local modes of C_Ge–Ga_Ge(-1) across hosts"], "method": "Every value is calculated by DFT, and not measured, in the plane-wave PAW program VASP 6.6.1, and is in the meta-GGA r²SCAN unless it's under another method's name. The cell has 64 sites, on the measured lattice (at 298 K, doi:10.1107/S0021889875010965), with a shifted 2×2×2 k-mesh, a cutoff of 500 eV and the PAW files C_GW_new, Ga_d_GW and Ge_d. Its charge has a uniform background, and its forces no correction for that. Each run began with a rough one in PBEsol, from neutral atoms, whose mismatch in charge can set off a BRMIX warning there. The form and spin that it starts from were the lowest at this charge in HSE06, in a search of many sites, shapes and spins in our DFT code, on an earlier build, in which this charge is stable for some Fermi levels. That leaves out states whose carrier spreads into the host's bands. Such a search misses a lower form in about 4% of cases. r²SCAN relaxed that start, and moved the light atom (C#1) by ±0.02 Å along three axes. The other force constants began as the perfect supercell's in r²SCAN, with guessed springs for new bonds. Those that a local mode needs were then calculated, by further moves along it, until at least 95% of it lay along calculated moves. That analysis is by our own code. To compare methods, r²SCAN, the screened hybrid HSE06 and the GGAs PBEsol and RPBE were each set to relax the defect in a cell of 64 sites with one k-point, and to move it there along the highest of those modes, up to three (only the highest of a degenerate set), allowing for a small change in their shape. All keep that one lattice. Each method's own would change its values. There is no dispersion term, spin–orbit coupling, temperature or zero-point expansion of the lattice.", "lab_check": "For modes of heavier atoms, r²SCAN passed a check against 45 measured lines in semiconductors, with none in an oxide. It found no mode for one. Its harmonic values of the rest were 2.0% off on average and 9% at worst, and its changes between defects in one host were 8% off, with the right sign in 269 of the 270 that were over 3%. HSE06 was about 2% off, and PBEsol and RPBE 3 to 4% too low. Over both H and heavier atoms, 45 isotope shifts were 4.6% off. Most of the measured lines were read in abstracts, reviews and tables, and no mode in a gap of the host's bands was among them.", "known_error": "No larger cell was tried in this host. In silicon, a cell of this size with this k-mesh mostly gave wavenumbers up to 3% lower than one of 216 sites, and another structure for H beside Pt or Ag. Harder PAW files at 950 eV changed 115 defects' modes by 0.5% on average and 7% at most. Moving every atom changed three defects' by at most 0.2%. A mode near a band's edge can count as local in one cell and not in another, and one can be missed if it's weakly localised, above all in a gap, or if it lies mostly on a displaced neighbour. Under 1,000 cm⁻¹ HSE06's values, which come from its forces, are now and then rough. ", "definitions": "A local mode here lies outside the perfect crystal's phonon bands (over 1% above their top, or in a gap and 2.5% clear of them), and has at least 30% of its kinetic energy on the light atoms and their neighbours. The defect's other atoms may have modes of their own, which are given apart, and only where they were calculated and lie over 2% above the bands. The point group is that of the atoms within about 3 Å of the defect, to 0.05 Å. Modes that it makes degenerate are given as one, at their mean, since the cell's shape and its k-points can split them, and can lower the point group too. Wavenumbers are harmonic unless they're called anharmonic, and are for each element's commonest isotope. Whether a mode shows in infrared absorption or Raman scattering isn't calculated. A light atom's force constants and own wavenumbers are with every other atom held, along its three principal axes, and aren't lines of a spectrum. Its quartiles are those of the wavenumbers among which its kinetic energy along that axis is shared once all atoms move. Inside the host's bands these are rough, since they rest mostly on the perfect crystal's force constants, and are no sharp lines. A small v is a vacancy.", "structure_in_r²SCAN": {"shape": "One Ga lies 0.39 Å from a 4-fold site of Ge, with 1 C at 2.12 Å and 3 Ge at 2.49 Å. One C lies on a 4-fold site of Ge, with 3 Ge at 2.09 Å and 1 Ga at 2.12 Å. Those two atoms are 2.12 Å apart.", "point_group": "C3v", "atoms_Å": {"C#1": "0.000 0.000 0.000", "Ge#2": "-1.190 1.232 -1.192", "Ge#3": "1.232 -1.191 -1.192", "Ge#4": "-1.192 -1.192 1.232", "Ga#5": "1.222 1.223 1.221"}, "largest_force_left_eV/Å": 0.007}, "electrons_in_r²SCAN": {"net_spin_μB": 0, "least_gap_within_one_spin_at_the_k_point_eV": 0.74, "energies_of_other_net_spins_above_it_unrelaxed_with_64_sites_and_one_k_point_eV": {"2 μB": 0.73}}, "top_of_the_host's_phonon_bands_in_r²SCAN": "297 cm⁻¹, from the force constants of a perfect cell of 216 sites.", "local_modes": [{"r²SCAN_wavenumber_cm⁻¹": 522, "degeneracy": 2, "split_in_this_cell_into_cm⁻¹": [522, 522], "lies": "76% above the host's phonon bands", "shares_of_its_kinetic_energy": {"C#1": 0.94}, "isotopes_in_r²SCAN": [{"change": "¹³C in place of ¹²C at C#1", "wavenumber_cm⁻¹": 502, "shift_cm⁻¹": -19.2}], "by_method_with_64_sites_and_one_k_point_cm⁻¹": {"r²SCAN": 535, "HSE06": 555, "PBEsol": 531, "RPBE": 537}, "methods'_range_as_%_of_their_mean": 4.4}, {"r²SCAN_wavenumber_cm⁻¹": 520, "degeneracy": 1, "lies": "75% above the host's phonon bands", "shares_of_its_kinetic_energy": {"C#1": 0.94, "Ga#5": 0.03}, "moves_for_a_longest_of_1": {"C#1": "-0.56 -0.59 -0.58", "Ga#5": "0.04 0.05 0.04"}, "changes_of_bonds_with_those_moves": {"C#1–Ge#3": -0.36, "C#1–Ge#2": -0.33, "C#1–Ge#4": -0.34, "C#1–Ga#5": 1.08}, "direction_of_C#1's_move": "1° from a ⟨111⟩ direction", "isotopes_in_r²SCAN": [{"change": "¹³C in place of ¹²C at C#1", "wavenumber_cm⁻¹": 501, "shift_cm⁻¹": -19.3}], "by_method_with_64_sites_and_one_k_point_cm⁻¹": {"r²SCAN": 528, "HSE06": 543, "PBEsol": 524, "RPBE": 529}, "methods'_range_as_%_of_their_mean": 3.7}], "light_atoms_in_r²SCAN": [{"atom": "C#1", "neighbours_Å": {"Ge#3": 2.087, "Ge#2": 2.087, "Ge#4": 2.088, "Ga#5": 2.116}, "principal_axes": [{"axis": "-0.83 0.52 0.19", "force_constant_eV/Å²": 11.3, "own_wavenumber_cm⁻¹": 507, "quartiles_cm⁻¹": [520, 520, 520]}, {"axis": "-0.18 -0.59 0.79", "force_constant_eV/Å²": 11.3, "own_wavenumber_cm⁻¹": 507, "quartiles_cm⁻¹": [520, 520, 520]}, {"axis": "0.52 0.62 0.59", "force_constant_eV/Å²": 11.3, "own_wavenumber_cm⁻¹": 507, "quartiles_cm⁻¹": [520, 520, 520]}]}], "bonds_by_method_with_64_sites_and_one_k_point_Å": {"mean from C#1 to Ge#3, Ge#2 and Ge#4": {"r²SCAN": 2.088, "HSE06": 2.078, "PBEsol": 2.077, "RPBE": 2.08}}, "host_crystal": {"primitive_cell_Å": ["0.0000 2.8289 -2.8289", "-2.8285 -2.8288 0.0000", "0.0000 2.8289 2.8289"], "supercell_matrices": {"64 sites": [[2, 4, 2], [2, 0, 2], [2, 0, -2]]}}, "run_times": ["r²SCAN relaxation, force constants and local modes, in VASP, in the small cell, on a 2×2×2 k-mesh (64 atoms): 3,688 s on 32 vCPUs (AMD EPYC).", "r²SCAN relaxation and displacements, in VASP, in the small cell (64 atoms): 1,251 s on 16 vCPUs (Intel Xeon).", "HSE06 relaxation and displacements, in VASP, in the small cell (64 atoms): 3,422 s on 32 vCPUs (Intel Xeon).", "PBEsol relaxation and displacements, in VASP, in the small cell (64 atoms): 428 s on 16 vCPUs (AMD EPYC).", "RPBE relaxation and displacements, in VASP, in the small cell (64 atoms): 623 s on 16 vCPUs (AMD EPYC).", "r²SCAN single point at another spin, in VASP, in the small cell (64 atoms): 174 s on 32 vCPUs (AMD EPYC)."]}